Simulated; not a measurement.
{"formula": "C15H12O7", "space_group": "P-1", "property": "spin–orbit splittings at the band edges", "method": {"name": "r²SCAN with spin–orbit coupling", "program": "dft", "known_error": "In our tests on 11 semiconductors with no atom heavier than tellurium, r²SCAN's split-off energies were typically 5% under the measured ones (in Carrier and Wei, arXiv:cond-mat/0403409), while its gaps are usually too narrow, and its spin splittings have had only one test against measurement (Sakano et al., arXiv:1205.3005)."}, "notes": ["The bands, and so the gap, were made self-consistent with spin–orbit coupling, with no atom moved.", "The crystal has an inversion, which with time reversal keeps every level twofold, so no band's spins are split.", "Coordinates of k are in the reciprocal axes of the conventional cell.", "The remaining notes are on the crystal's structure and ground state.", "In a crystal of molecules, the gap in r²SCAN+rVV10 was typically 35 to 45% narrower than by G₀W₀ in our tests."], "values": {"r²SCAN_gap_without_the_coupling_eV": 2.72, "r²SCAN_gap_with_the_coupling_eV": 2.72, "valence_top_at": "zone-boundary point k = (0, 0.5, 0.5)", "conduction_bottom_at": "Γ", "valence_spin_splitting_meV": 0, "valence_spin_splitting_coefficient_α_eV_Å": 0, "conduction_spin_splitting_meV": 0, "conduction_spin_splitting_coefficient_α_eV_Å": 0}, "structure": {"cell": {"a": 7.791, "b": 8.003, "c": 11.033, "alpha": 70.59, "beta": 85.03, "gamma": 79}, "sites": [["C", "2i", -0.0013, 0.1653, 0.3206], ["C", "2i", 0.1134, 0.9721, 0.6434], ["C", "2i", 0.1654, 0.8881, 0.1212], ["C", "2i", 0.1647, 0.0854, 0.3167], ["C", "2i", 0.1709, 0.8879, 0.3524], ["C", "2i", 0.1878, 0.348, 0.9206], ["C", "2i", 0.2488, 0.6008, 0.3037], ["C", "2i", 0.2542, 0.8042, 0.2494], ["C", "2i", 0.2573, 0.36, 0.0283], ["C", "2i", 0.2692, 0.8211, 0.0202], ["C", "2i", 0.2907, 0.2814, 0.8314], ["C", "2i", 0.3649, 0.3294, 0.4614], ["C", "2i", 0.4356, 0.3021, 0.0499], ["C", "2i", 0.4548, 0.762, 0.0404], ["C", "2i", 0.4686, 0.2296, 0.8508], ["H", "2i", 0.0518, 0.6934, 0.6985], ["H", "2i", 0.0325, 0.8614, 0.128], ["H", "2i", 0.0489, 0.3906, 0.9047], ["H", "2i", 0.157, 0.0344, 0.0906], ["H", "2i", 0.177, 0.4114, 0.0973], ["H", "2i", 0.2422, 0.8161, 0.4416], ["H", "2i", 0.2318, 0.303, 0.4767], ["H", "2i", 0.2349, 0.2721, 0.7477], ["H", "2i", 0.281, 0.1461, 0.294], ["H", "2i", 0.3732, 0.744, 0.8434], ["H", "2i", 0.4273, 0.3002, 0.552], ["H", "2i", 0.4413, 0.2531, 0.4038], ["O", "2i", 0.0074, 0.137, 0.6263], ["O", "2i", 0.1464, 0.5306, 0.2691], ["O", "2i", 0.1983, 0.8206, 0.9242], ["O", "2i", 0.2696, 0.9596, 0.6268], ["O", "2i", 0.3636, 0.5198, 0.3955], ["O", "2i", 0.4315, 0.8326, 0.2381], ["O", "2i", 0.5001, 0.3065, 0.1568]], "relaxed_in": "r²SCAN+rVV10", "starting_structure": "a measured one from the Crystallography Open Database"}, "ground_state": {"method": "r²SCAN+rVV10", "program": "dft", "energy_above_hull_meV_per_atom": 251, "magnetic_order": "none"}, "notes_on_the_results": {"notes": ["Without the coupling, neither edge is a threefold level that lies clear of the other bands, so no split-off energy is given."]}, "run_times": {"this_property": ["r²SCAN single point, 2 runs (68 atoms): 12 s (18 k-points) and 41 s (75 k-points) on 16 vCPUs (Intel Xeon).", "r²SCAN single point with band energies, 2 runs (68 atoms, 18 k-points): 17 s (bands at 29 k-points) and 33 s (bands at 95 k-points) on 16 vCPUs (AMD EPYC).", "r²SCAN+SOC single point with band energies (68 atoms, 18 k-points, with a search for the band edges over many further k-points): 47 s on 16 vCPUs (Intel Xeon).", "Together these used 40 vCPU-minutes."]}}